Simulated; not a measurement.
{"film": "amorphous In–Ga–Zn oxide (In:Ga:Zn = 3:2:1)", "defect": "two H in an oxygen vacancy", "method": "Plane-wave PAW DFT in VASP 6.6.1, with the potentials In_d, Ga_d_GW, Zn, O and H, at 450 eV, in a periodic amorphous cell of about 72 metal atoms, made self-consistent at the one k-point (¼, ¼, ¼). Each run begins with a rough one in PBEsol, which in a charged cell gives a BRMIX warning, as it starts from neutral atoms. Every run is a single point at a structure that r²SCAN relaxed in our DFT code, in a cell that a learned potential had quenched. A defect's structure is a minimum from a search about one site. It needn't be the lowest there, nor its charge the stable one. The cell has one defect for about 100 O, and a uniform background cancels any charge. Its O are matched to the perfect film's by the least movement, which also names any vacant site, and a distance from the defect is from the nearest of that site and its H. r²SCAN and LAK are meta-GGAs, and HSE06 is a screened hybrid. A shift is a core electron's binding energy, as XPS sees it, less its element's mean in the perfect cell. An initial-state shift has no hole, and is that of the depth of r²SCAN's 1s level, for the metals too. A shift with the hole comes from the cost in total energy of taking an electron from one atom's O 1s, In 3d, Ga 2p or Zn 2p shell and out of the cell, while the valence electrons relax, without spin, and the atoms and the other core electrons are held. That cost less the 1s level's depth is set against its mean over eight O, or two atoms of that metal, drawn at random from the perfect cell, and the difference is added to the initial-state shift. A defect's cell is aligned with the perfect one on the levels of the half of the atoms that lie furthest from the defect. The atoms described are any hydroxyl's O, the nearest metal to any H on metal and, where electrons are trapped, the nearby metal or pair of metals whose spheres gain most s electrons in r²SCAN. Beside an H, those must also match the metals that hold the electrons in our DFT code. If that leaves no O or no metal, the most changed one is added, which is that within 4 Å whose 1s level the defect moves most, up or down. In, Ga and Zn count as bonded to O within 2.65, 2.35 and 2.5 Å, and to H within 2.45, 2.2 and 2.25, and H to O within 1.3.", "film's_making": "The film is modelled by 8 cubic, periodic and stoichiometric cells of 174 atoms, with no surface and no hydrogen of their own. A learned potential cooled each from a melt, at 10 K/ps from 1,900 to 700 K, at no pressure. r²SCAN relaxed the cells to zero pressure, though a cube keeps a shear stress of about 1 GPa, and aged them: it put a vacancy (neutral, and +2) or a proton at each O, or a hydride beside each metal atom, relaxed, undid that and relaxed again, and kept any form that was over 0.04 eV lower with no O–O or metal–metal bond. A wider search can still find lower ones. A sputtered or ALD film isn't made so, and its structure may differ.", "known_errors": "An initial-state shift can have the wrong sign beside a defect: in our first 450 or so defects, r²SCAN's hole added 0.4 to 1.0 eV at a hydroxyl, and took 0.3 to 1.0 eV from a metal with trapped electrons, 0.2 ± 0.1 from a hydride's metal and 0.1 ± 0.2 from an O beside a vacancy. Beside a charged defect that was alone, with no free carriers, the shifts would be roughly 0.2 eV higher for each positive charge and lower for each negative one, which can be 100% of them, and that isn't added. The few drawn atoms leave the zero of the shifts with a hole unsure by about 0.04 eV, or 8% of a shift of 0.5 eV. In five defects' cells, a cutoff of 600 eV or four k-points moved r²SCAN's shifts by at most 0.01 eV, or 2% of their mean size. Between gases, such shifts were within about 5% of those of PySCF with all electrons, though each metal had only two or three gases. No larger cell was tried, and no second code has repeated a film.", "lab_check": "Against hydroxyls' measured O 1s shifts in eight crystalline hydroxides and oxyhydroxides, r²SCAN's were 14% (0.16 eV) off on average, mostly too small, which passes our bar of 25%. LAK's and HSE06's were 12% off. In amorphous InGaZnO₄, ZnGa₂O₄ and ZnAl₂O₄, seven separations of O 1s from a metal's line, less the same in that metal's own oxide, were 92% (0.23 eV) off in r²SCAN, which misses that bar, though the sources themselves scatter by 0.1 to 0.3 eV. The shifts of metal–metal bonds in GaSe and InSe had the right sign and were 33% too small, but are too few for a test. No shift at a vacancy or a hydride was checked.", "series": "XPS shifts: pairs of H in oxygen vacancies in amorphous In–Ga–Zn oxide (In:Ga:Zn = 3:2:1)", "cell": {"name": "cell 7, site 80", "atoms_with_no_defect": "In36 Ga24 Zn12 O102", "side_Å": 13.07, "film's_density_g/cm³": 6.15}, "charge": "+2", "hydrogen_is": "one H on metal and a hydroxyl", "metals_about_the_vacant_site_in_the_perfect_film": "In2Ga2", "atoms_within_4_Å_of_the_defect_or_described_below,_by_their_numbers_in_this_cell,_xyz_in_Å": "the vacant site: 1.33 2.31 -0.66; H 173: 0.00 0.00 0.00; H 174: 1.18 2.34 -0.55; O 90: -0.82 -0.02 -0.53; Ga 54: 1.64 3.75 0.15; O 120: 1.10 0.63 1.41; In 15: -1.09 2.16 -0.83; In 5: 1.99 1.34 -2.66; O 162: -1.12 -0.90 1.95; Ga 38: -2.10 -1.32 0.16; Ga 46: 2.75 0.55 0.70; Ga 39: 0.85 -1.30 2.16; O 84: 2.60 0.00 -1.14; O 170: 0.42 4.92 -0.68; O 143: 2.96 4.48 -0.97; O 126: 1.38 3.25 -3.27; O 163: -0.28 1.41 -2.74; O 98: 1.98 3.48 1.92; O 136: -1.18 2.59 1.19; In 23: -1.95 1.01 2.32; O 85: 4.24 1.51 0.42; O 150: 2.64 -1.44 1.17; O 108: 4.07 2.06 -2.43; In 6: -1.63 -0.30 -2.83; O 107: 1.59 -2.67 -1.49; O 155: -2.35 -1.91 -1.68; In 29: 1.69 5.24 -2.55; O 89: -3.48 -0.10 0.63; Ga 50: 2.95 -1.86 -0.69; Ga 57: 4.42 3.73 -1.73; O 144: -2.90 1.24 -1.91; In 4: 1.13 1.81 3.16; O 110: -2.09 -3.08 0.70; O 164: -2.17 3.88 -1.57; Ga 42: -0.08 2.70 -4.28; O 140: 0.31 -3.03 2.52", "atoms": [{"line": "O 1s of atom 90", "is": "a hydroxyl's O", "neighbours_(and_how_many_O_each_metal_has)": "Ga at 1.96 Å (5 O), In at 2.21 Å (5 O), In at 2.46 Å (6 O); H at 0.974 Å", "from_the_defect_Å": 0.97, "in_the_perfect_film": "Ga at 1.85 Å (5 O), In at 2.11 Å (6 O), In at 2.20 Å (6 O)", "moved_from_there_Å": 0.21, "initial-state_shift_in_r²SCAN_eV": 0.77, "of_which_the_change_from_the_perfect_film_eV": 1.68, "shift_with_the_hole_eV": {"r²SCAN": 1.52, "LAK": 1.66, "HSE06": 1.52}}, {"line": "Ga 2p of atom 54", "is": "the nearest metal to an H on metal", "neighbours": "O at 1.83, 1.88 and 1.89 Å; H at 1.64 Å; nearest metal In at 3.08 Å", "from_the_defect_Å": 1.64, "in_the_perfect_film": "O at 1.82, 1.86, 1.88 and 1.88 Å; nearest metal Ga at 2.93 Å", "moved_from_there_Å": 0.23, "initial-state_shift_in_r²SCAN_eV": 0.49, "of_which_the_change_from_the_perfect_film_eV": 0.24, "shift_with_the_hole_eV": {"r²SCAN": 0.29, "LAK": 0.3, "HSE06": 0.29}}], "other_atoms_within_4_Å": {"columns": "the atom (and its neighbours), its distance from the defect in Å, its initial-state shift in r²SCAN, and the change in that from the perfect film, in eV", "rows": ["O 120 (InGa2) 1.90 0.39 0.44", "In 15 (5 O and 1 H, was 6 O) 2.29 0.67 0.55", "In 5 (5 O, was 6 O) 2.33 0.41 0.35", "O 162 (In2Ga2) 2.43 0.04 0.23", "Ga 38 (5 O) 2.49 -0.02 0.41", "Ga 46 (4 O) 2.64 0.71 0.59", "Ga 39 (5 O) 2.66 0.21 0.45", "O 84 (In2Ga2) 2.68 0.46 0.10", "O 170 (InGa2) 2.70 0.16 0.02", "O 143 (InGa2) 2.73 0.32 0.06", "O 126 (In2Ga) 2.78 -0.31 0.23", "O 163 (In3Ga) 2.78 0.23 0.43", "O 98 (In2Ga) 2.84 0.10 0.07", "O 136 (In3) 2.94 -0.01 0.20", "In 23 (6 O) 3.20 0.08 0.11", "O 85 (InGaZn) 3.21 0.01 0.21", "O 150 (InGa3, was InGa2) 3.23 0.93 0.86", "O 108 (In2GaZn) 3.27 0.56 0.09", "In 6 (6 O) 3.28 -0.33 0.49", "O 107 (InGaZn) 3.45 0.35 0.24", "O 155 (In3Ga) 3.46 -0.31 0.32", "In 29 (6 O) 3.51 -0.32 0.05", "O 89 (In2GaZn) 3.54 0.33 0.21", "Ga 50 (4 O) 3.55 0.72 0.46", "Ga 57 (4 O) 3.57 0.23 0.01", "O 144 (In2GaZn) 3.68 0.50 0.49", "In 4 (6 O) 3.75 0.41 0.02", "O 110 (In2Ga) 3.78 -0.58 0.18", "O 164 (In2Ga2) 3.82 0.54 0.19", "Ga 42 (5 O) 3.91 0.06 0.15", "O 140 (In2Ga) 3.95 -0.57 0.23"]}, "initial-state_shifts_in_r²SCAN_of_the_cell's_100_O_other_than_a_hydroxyl's": {"mean_change_from_the_perfect_film_of_the_19_within_4_Å_eV": 0.25, "greatest_eV": {"here": 0.93, "at_the_same_sites_in_the_perfect_film": 0.69}, "number_over_+0.8_eV": {"here": 1, "at_the_same_sites_in_the_perfect_film": 0}}, "rough_addition_to_the_shifts_beside_the_defect_if_it_were_alone,_with_no_background_or_free_carriers,_as_a_point_charge_in_the_film's_calculated_static_permittivity_eV": 0.37, "mean_seconds_for_one_hole_on_16_vCPUs,_with_the_last_two_starting_from_r²SCAN's_orbitals": {"the start in PBEsol": 246, "r²SCAN": 394, "LAK": 460, "HSE06": 2556}, "run_times": ["r²SCAN ground state, with core levels and field gradients, in VASP, 2 runs (174 to 175 atoms): 472 to 1,096 s each on 16 vCPUs (AMD EPYC, Intel Xeon).", "single points with a core hole in r²SCAN, then LAK, then HSE06, in VASP, 2 runs (175 atoms): 3,197 to 4,116 s each on 16 vCPUs (AMD EPYC, Intel Xeon).", "LAK ground state, with core levels and field gradients, in VASP (175 atoms): 1,245 s on 16 vCPUs (AMD EPYC).", "HSE06 ground state, with core levels and field gradients, in VASP (175 atoms): 3,228 s on 16 vCPUs (Intel Xeon)."]}